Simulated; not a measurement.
{"formula": "Na2HfTe3O12", "space_group": "R-3m", "property": "electric field gradients and quadrupole couplings", "method": {"name": "r²SCAN", "program": "dft", "known_error": "In our tests on 74 crystals, 83 quadrupole couplings of various elements lay typically 10% from the measured ones, and within 25% four times in five, though small ones can be far off."}, "notes": ["The gradients are for atoms at rest. Vzz is the tensor's principal value of largest size. A coupling is the size of eQVzz/h, for the isotope's tabulated quadrupole moment Q (Stone, IAEA, INDC(NDS)-0833, 2021). A site's number counts its element's sites in the structure's order.", "Spin–orbit coupling is left out, which can move the gradients at and beside Hf and Te. In our tests it moved some heavy elements' by next to nothing, and Bi's in Bi₂Se₃ by over half.", "The remaining notes are on the crystal's structure and ground state.", "The gap in r²SCAN is typically 20 to 30% too narrow, by our tests."], "values": {"sites": {"Na": {"Vzz_1e21_V_per_m2": 0.62, "asymmetry": 0.0, "Vzz_axis": "along c", "isotope": "23Na", "quadrupole_coupling_size_MHz": 1.56, "highest_NQR_line_MHz": 0.778}, "Hf": {"Vzz_1e21_V_per_m2": -8.79, "asymmetry": 0.0, "isotope": "177Hf", "quadrupole_coupling_size_MHz": 716, "highest_NQR_line_MHz": 153}, "Te": {"Vzz_1e21_V_per_m2": -16.2, "asymmetry": 0.38}, "O1": {"Vzz_1e21_V_per_m2": 14.3, "asymmetry": 0.52, "isotope": "17O", "quadrupole_coupling_size_MHz": 8.83, "highest_NQR_line_MHz": 2.53}, "O2": {"Vzz_1e21_V_per_m2": 12.8, "asymmetry": 0.18, "isotope": "17O", "quadrupole_coupling_size_MHz": 7.92, "highest_NQR_line_MHz": 2.36}}}, "structure": {"cell": {"a": 7.215, "c": 18.122}, "sites": [["Na", "6c", 0, 0, 0.3083], ["Hf", "3a", 0, 0, 0], ["Te", "9d", 0.5, 0, 0.5], ["O", "18h", 0.1281, 0.8719, 0.1909], ["O", "18h", 0.1351, 0.8649, 0.9346]], "relaxed_in": "r²SCAN", "starting_structure": "a calculated one from the Alexandria database"}, "ground_state": {"method": "r²SCAN", "program": "dft", "energy_above_hull_meV_per_atom": 29, "magnetic_order": "none"}, "run_times": {"this_property": ["r²SCAN single point with electric field gradients (18 atoms, 5×5×5 k-mesh): 20 s on 4 vCPUs (Intel Xeon)."]}}